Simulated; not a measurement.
{"kind": "the pinning of a ferroelectric domain wall by a point defect", "material": "Hf₀.₅Zr₀.₅O₂ (ordered, in planes that alternate along c)", "phase": "the polar orthorhombic phase (Pca2₁), with its long axis a, its polar and spacer layers of oxygen stacked along b, and its polar axis c. Its non-polar parent is taken as the cubic fluorite", "condition": "on its own relaxed lattice", "wall": "180° wall on (100), with the tetragonal pattern kept and the polar layers in register", "domains": "B is A under the operation (−a,b,−c) about a cation's site of the cubic fluorite. The tetragonal pattern is the oxygen columns' alternating shift along a.", "route": "As the wall moves, each oxygen stays within its own tetrahedron of cations.", "defect": "a vacancy of O, with a charge of +2", "site": "at (0.25, 0.75, 0.25) of the non-polar parent's cell. The oxygen's site has 3 cation neighbours in A and 3 in B", "method": "Plane-wave PAW DFT at 0 K, with no applied field and no zero-point energy, in our DFT code, whose builds are named with the runs below. The main method is r²SCAN+rVV10, on whose forces the structures were relaxed. The periodic cell has 192 sites and two walls, and is 42 Å long. Its vectors are held at the clean cell's, midway through a step. The defect repeats every 7.1 Å along the wall, one to 51 Å², and every energy is for that area. A uniform background balances its charge, with no correction. Its images make a charged sheet, whose field can attract a wall that is more polarisable than a domain. One wall was put at 6 places, 2.6 Å apart. At each, the defect began on its own site, wherever the switching had carried that, and its diffusion wasn't searched. Deep in a domain the defect lies 10.5 Å or more from either wall. Each time DFT relaxed it, the learned potential PET-MAD then relaxed 11 shaken copies, and DFT tried the lowest other forms that it found, and those from the wall's other places, if any. PET-MAD also relaxed up to 22 starts each time with one nearby oxygen moved by about 1 Å. DFT tried up to three low forms from those, and any like forms from the other places, short of a hop, which lowered none of the structures. Switching carries the defect along, and a wall that leaves it behind wasn't calculated. A wall's stated distance leaves out any slide or lean of under a fifth of a step. At its lowest place, the host's moves and any empty site count from a clean cell whose wall lies only about there, which can shift them by 0.1 Å or more. A climbing elastic band joins each place to the next. It began on the clean wall's path, and on another too where PET-MAD found a lower one from other orders of the moving rows. The values in r²SCAN, PBEsol, LDA and HSE06 are single points on the main method's structures, stretched to each one's own lattice, which tend to agree better than separate relaxations would. Our DFT code's energies are on a shifted 2×2×1 k-mesh, at a cutoff of 540 eV (510 in HSE06). Its search for lower electronic states was on for each of those points, which were closed shells, without spin.", "numerical_checks": "For 55 cases in AlN, GaN and ZnO, a cell of 1.5 or 2 times the area, with longer columns, changed 54 bindings by 0.012 eV on average (7% of their mean size, and 0.15 eV at most, though some under 0.04 eV rose by half or more), and one by 0.22 eV, or 46% (GaN's N vacancy with a charge of +3, which took another form in the wider cell). But the barrier through the defect, less the clean wall's, fell in 46 of the 47 that have one, on average by about 100% of its mean size, and in nine enough to change its sign. For three defects in PbTiO₃, at 2.25 times the area, those two changes were 27% and 87%. For six at HfO₂'s Pbca wall, at twice the area, they were 7% and 104%, and for a charged vacancy the second changed sign. At another of HfO₂'s (010) walls three bindings fell by 8 to 38%, most for a charged vacancy that had held the wall partway through a step. So barriers, and such bindings, hold only for the cell that is named. Other walls of fluorites, and the niobates, hadn't been compared so. In 16 cases VASP's bindings on the same structures differed by 4% on average. Three times as many shaken copies changed none of 15 defects in AlN, HfO₂ and PbTiO₃ by over 1 meV, but shakes can miss a lower form altogether. Only fluorites can have had such starts, and the method says if they did. ", "series": ["The 180° wall on (100), with the tetragonal pattern kept and the polar layers in register, moving so that each oxygen stays within its own tetrahedron of cations, in Hf₀.₅Zr₀.₅O₂ (ordered, in planes that alternate along c), on its own relaxed lattice, with a defect at (0.25, 0.75, 0.25) of the non-polar parent's cell, in a supercell of 192 sites, changing the defect", "The 180° wall on (100), with the tetragonal pattern kept and the polar layers in register, moving so that each oxygen stays within its own tetrahedron of cations, with a vacancy of O, with a charge of +2, at (0.25, 0.75, 0.25) of the non-polar parent's cell, in a supercell of 192 sites, changing the crystal"], "lab_check": "No measured wall energy, barrier or binding energy was found for HfO₂ or ZrO₂, so these values are unchecked. Of the first twelve 180° walls calculated in Hf₀.₅Zr₀.₅O₂, the main method's lowest is the one that is locally Pbca, which is the one that has been imaged (PMC8814215). That is a weak test, since earlier calculations agree. A preprint's line scans find more La at two of HfO₂'s walls than in the domains (arXiv:2603.15041), and our mark, set beforehand, was that La paired with a vacancy binds by over 0.05 eV at more than half of the walls. It does so at four of the six that were calculated, one of them by only 0.07 eV, and the other two give no binding, since the vacancy hops. That too is weak, as it tests only a sign, and our rule for telling a hop was settled after those runs.", "doubts": ["A free wall's step shifts one domain by 0.6 Å against the other. The fixed cell hinders that, which favours places midway through a step.", "Some of these results are doubtful; see the notes after them."], "frame": "The wall lies in the xy plane, with the domain A above it and B below, and a step moves it upwards, so that B grows. From the non-polar parent, A's cations are shifted against its anions towards +x, and B's towards −x, and at a 90° wall both towards +z as well. A row is a line of atoms along x.", "meanings": "The binding energy is how far the lowest of the wall's places lies below the defect deep in the domain that it prefers. It's about zero or negative for a defect that repels the wall. It's counted from the named site, and another may be far lower even in a domain. The highest climb is the largest rise from any place to a later one as the wall passes, where steps beyond those calculated are taken to have the clean barrier.", "binding_energy_eV": {"r²SCAN+rVV10": 0.857, "r²SCAN": 0.75, "PBEsol": 0.701, "LDA": 0.774, "HSE06": 0.659}, "energy_deep_in_B_less_that_deep_in_A_eV": {"r²SCAN+rVV10": 0.069, "r²SCAN": 0.067, "PBEsol": 0.056, "LDA": 0.076, "HSE06": 0.049}, "clean_wall's_barrier_eV": {"r²SCAN+rVV10": 0.281, "r²SCAN": 0.292, "PBEsol": 0.294, "LDA": 0.293, "HSE06": 0.297}, "highest_climb_to_pass_the_defect_upwards_and_downwards_eV": {"r²SCAN+rVV10": [1.206, 1.138], "r²SCAN": [1.109, 1.042], "PBEsol": [1.051, 0.995], "LDA": [1.143, 1.067], "HSE06": [1.004, 0.955]}, "agreement": "The methods agree on the sign of the defect's binding energy to the wall, and span 23% of the largest value. The methods agree on the sign of the highest climb to pass the defect, in the harder direction, less the clean wall's barrier, and span 24% of the largest value.", "as_the_wall_passes": {"states": ["defect deep in A", "wall 5.3 Å below the defect", "top of band 1", "wall 0.0 Å below the defect", "top of band 2", "wall 0.8 Å above the defect", "top of band 3", "wall 4.0 Å above the defect, in a changed form", "top of band 4", "wall 7.9 Å above the defect", "defect deep in B"], "energies_eV": {"r²SCAN+rVV10": [0.0, -0.153, -0.113, -0.775, -0.773, -0.857, -0.443, -0.693, -0.061, -0.115, 0.069], "r²SCAN": [0.0, -0.138, -0.04, -0.664, -0.659, -0.75, -0.367, -0.599, -0.011, -0.099, 0.067], "PBEsol": [0.0, -0.122, -0.061, -0.626, -0.622, -0.701, -0.341, -0.559, -0.03, -0.102, 0.056], "LDA": [0.0, -0.143, -0.16, -0.721, -0.716, -0.774, -0.394, -0.623, -0.084, -0.108, 0.076], "HSE06": [0.0, -0.118, -0.041, -0.566, -0.558, -0.659, -0.331, -0.537, -0.058, -0.109, 0.049]}}, "in_r²SCAN+rVV10": {"clean_wall_energy_mJ_per_m2": 250, "single_domain": {"lattice_Å": {"a": 5.251, "b": 5.039, "c": 5.063}, "change_of_polarisation_as_the_wall_passes_by_Berry_phases_µC_per_cm2": 107.8}, "deep_in_A": {"a vacancy of O": {"distances_of_the_nearest_counter_ions_from_the_empty_site_Å": [2.21, 2.27, 2.36, 3.21]}, "furthest_move_of_a_host_atom": "O, by 0.54 Å"}, "deep_in_B": {"a vacancy of O": {"distances_of_the_nearest_counter_ions_from_the_empty_site_Å": [2.21, 2.27, 2.37, 3.26]}, "furthest_move_of_a_host_atom": "O, by 0.44 Å"}, "at_the_lowest_of_the_wall's_places": {"a vacancy of O": {"distances_of_the_nearest_counter_ions_from_the_empty_site_Å": [2.15, 2.21, 2.38, 2.93]}, "furthest_move_of_a_host_atom": "O, by 0.55 Å"}}, "from_the_last_filled_level_to_the_first_empty_one_on_the_k-mesh_deep_in_A_deep_in_B_and_at_the_lowest_place_eV": {"about": "The charged sheet bends the bands across this cell, which can narrow these by 1 eV or more, and in a squat cell its images can widen them. So they're neither the crystal's gap nor a lone defect's level.", "r²SCAN+rVV10": [2.67, 2.52, 3.21], "HSE06": [3.62, 3.46, 4.16], "with_the_walls_and_no_defect": {"r²SCAN+rVV10": 4.38, "HSE06": 5.51}}, "structure_in_r²SCAN+rVV10": {"about": "The atoms within 3.9 Å of the defect at the lowest of the wall's places, in Å from it.", "atoms": ["O -0.277 2.043 -0.522", "Zr 0.939 -1.656 0.995", "O 1.727 0.135 1.356", "Hf -1.663 1.123 0.916", "O -0.616 -0.286 2.202", "O 0.273 -0.637 -2.226", "O -2.230 -0.006 -0.795", "Zr 1.111 1.118 -1.777", "O -0.295 -2.647 -0.468", "O 2.701 0.040 -1.001", "Hf -1.541 -1.585 -1.927", "O -0.279 2.309 2.073", "O 2.256 2.459 -0.419", "O 2.269 -2.550 -0.305", "O -0.256 -2.820 2.108", "Zr 1.078 1.009 3.284", "O -3.215 0.028 1.646", "Zr 0.972 3.410 0.854", "Hf 3.514 1.008 0.779", "O -2.794 2.489 -0.305", "O -2.807 -2.580 -0.419", "O -0.235 2.121 -3.208"]}, "notes_on_the_results": {"doubts": ["In 1 of the 7 relaxed structures, which are marked below, a host atom lies over 1 Å from its place in the clean cell, so the defect has changed its form there. Any value that rests on them includes that change, which in so narrow a cell can take in a whole layer of oxygen. Such a layer can be half reversed, so the wall's stated distances are then only nominal, a lower form at one place may have been refused as another's, and one step's barrier isn't like for like with other defects'.", "The potential steps by 0.03 V at the wall, and the periodic cell distorts that, which can move this charged defect's energies by about 0.03 eV.", "From 3 of its places all or part of the flat wall leant or moved, as it relaxed or in the search for lower forms.", "The clean barrier in this cell is 11% below that of the same wall in its narrowest cell, for equal areas.", "Band 4 has a well on its way. Between its images the highest climbs, upwards and downwards, are 0.63 and 0.21 eV in r²SCAN+rVV10, while the other values count only its top and its ends."]}, "run_times": ["r²SCAN+rVV10 relaxation of the unit cell in our DFT code, with starts or steps proposed by the learned potential PET-MAD, and its Berry phases (12 atoms): 55 s on 8 vCPUs (AMD EPYC).", "r²SCAN+rVV10 relaxations and elastic bands of a clean wall in our DFT code, with starts or steps proposed by the learned potential PET-MAD and a rough term for long-range fields (96 atoms): 2,003 s on 16 vCPUs (AMD EPYC).", "r²SCAN+rVV10 single points in our DFT code, with a search for lower electronic states, 3 runs (96 to 192 atoms): 882 to 3,097 s each on 16 vCPUs (AMD EPYC, Intel Xeon).", "r²SCAN+rVV10 relaxations and elastic bands of the clean wall in the defect's cell, in our DFT code, with starts or steps proposed by the learned potential PET-MAD (192 atoms): 2,505 s on 32 vCPUs (AMD EPYC).", "r²SCAN+rVV10 relaxations of the defect with the wall at one place, in our DFT code, with starts or steps proposed by the learned potential PET-MAD, 8 runs (191 atoms): 558 to 1,362 s each on 16 vCPUs (AMD EPYC, Intel Xeon).", "r²SCAN+rVV10 relaxations in our DFT code, where the defect's forms at the wall's places differed, from each other's, 2 runs (191 atoms): 3,003 to 8,163 s each on 16 vCPUs (AMD EPYC, Intel Xeon).", "a search by the learned potential PET-MAD for forms of the defect with one anion moved far, and r²SCAN+rVV10 relaxations in our DFT code of any low ones, 8 runs (191 atoms): 218 to 515 s each on 16 vCPUs (AMD EPYC, Intel Xeon).", "r²SCAN+rVV10 elastic bands of one step of the wall, in our DFT code, with starts or steps proposed by the learned potential PET-MAD, 4 runs (191 atoms): 1,405 to 5,442 s each on 16 vCPUs (AMD EPYC, Intel Xeon).", "r²SCAN relaxation of the unit cell in our DFT code, with starts or steps proposed by the learned potential PET-MAD, and its Berry phases (12 atoms): 61 s on 8 vCPUs (AMD EPYC).", "r²SCAN single points in our DFT code, with a search for lower electronic states, 2 runs (191 to 192 atoms): 1,176 to 1,908 s each on 16 vCPUs (AMD EPYC).", "PBEsol relaxation of the unit cell in our DFT code, with starts or steps proposed by the learned potential PET-MAD, and its Berry phases (12 atoms): 62 s on 8 vCPUs (AMD EPYC).", "PBEsol single points in our DFT code, with a search for lower electronic states, 2 runs (191 to 192 atoms): 437 to 594 s each on 16 vCPUs (AMD EPYC, Intel Xeon).", "LDA relaxation of the unit cell in our DFT code, with starts or steps proposed by the learned potential PET-MAD, and its Berry phases (12 atoms): 55 s on 8 vCPUs (AMD EPYC).", "LDA single points in our DFT code, with a search for lower electronic states, 2 runs (191 to 192 atoms): 300 to 474 s each on 16 vCPUs (AMD EPYC).", "HSE06 relaxation of the unit cell in our DFT code, with starts or steps proposed by the learned potential PET-MAD (12 atoms): 60 s on 8 vCPUs (AMD EPYC).", "HSE06 single points in our DFT code, with a search for lower electronic states (192 atoms): 170 s on one H100.", "HSE06 single points in our DFT code, with a search for lower electronic states (191 atoms): 10,748 s on 32 vCPUs (Intel Xeon)."]}